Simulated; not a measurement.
{"formula": "Ni3AuC", "space_group": "Pm-3m", "property": "relaxed structure and formation energy", "method": {"name": "r²SCAN", "program": "dft", "known_error": "On magnetic metals in our tests, it missed measured formation enthalpies by 0.08 eV per atom and volumes by 2% on average. Its competing phases and elements may have used any of our builds. Put on one zero, their energies agreed within 0.13 meV per atom in nine of ten, but about one magnetic run in fifty ended in another state."}, "notes": ["A learned potential took the relaxation's first steps, and DFT finished it. No distortion of lower symmetry was looked for, except any that an order of spins or orbitals brings, so the crystal may be unstable against one.", "The values with spin–orbit coupling rest on a further run, with no atom moved and the spins started along c. All the others leave it out.", "The hull is built from a list of measured and predicted phases of these elements, in the same method. Most of those were relaxed by a learned potential and then loosely by DFT, which in a few left the potential's cell as it was.", "In our tests the cohesive energies of 22 transition metals missed by 0.4 eV per atom on average, and a compound carries its elements' errors in proportion.", "The states at the Fermi level are averaged over about 0.1 eV.", "Our list of phases has no other structure of this formula, so none was compared."], "caution": "Some of these results are doubtful; see the notes after them.", "structure": {"cell": {"a": 3.81}, "sites": [["Ni", "3c", 0, 0.5, 0.5], ["Au", "1a", 0, 0, 0], ["C", "1b", 0.5, 0.5, 0.5]], "relaxed_in": "r²SCAN", "before_relaxation": {"source": "a calculated one from the Alexandria database", "space_group": "Pm-3m", "cell": {"a": 3.841}, "sites": [["Ni", "3c", 0, 0.5, 0.5], ["Au", "1a", 0, 0, 0], ["C", "1b", 0.5, 0.5, 0.5]]}}, "values": {"formation_energy_eV_per_atom": 0.114, "energy_above_hull_meV_per_atom": 114, "cohesive_energy_eV_per_atom": 4.89, "band_gap_eV": 0.0, "states_at_fermi_level_per_eV_per_atom": 0.5, "unenhanced_sommerfeld_coefficient_mJ_per_K2_per_mol_of_atoms": 1.18, "density_g_per_cm3": 11.56, "volume_Å3_per_atom": 11.06, "magnetic_order": "ferromagnetic", "kind_of_order_is_decided_in_this_method": true, "net_moment_μB_per_formula_unit": 0.91, "formation_energy_with_spin_orbit_eV_per_atom": 0.109, "band_gap_with_spin_orbit_eV": 0.0, "states_at_fermi_level_with_spin_orbit_per_eV_per_atom": 0.57, "dimensions_of_bonding": 3, "is_polar": false, "nearest_neighbours_Å": {"Ni–C": 1.91, "Ni–Au": 2.69}, "neighbours": {"Ni": "2 C at 1.91 Å (180° apart), 8 Ni at 2.69 Å and 4 Au at 2.69 Å", "Au": "12 Ni at 2.69 Å [cuboctahedron]", "C": "6 Ni at 1.91 Å [CNi₆ octahedron]"}, "shortest_distances_of_other_pairs_Å": {"Au–Au": 3.81}, "lowest_mixture_of_other_formulas": [{"formula": "Ni", "share_of_atoms": 0.6}, {"formula": "Au", "share_of_atoms": 0.2}, {"formula": "C", "share_of_atoms": 0.2}], "energy_above_that_mixture_meV_per_atom": 114}, "notes_on_the_results": {"notes": ["The formation energy is relative to ferromagnetic fcc Ni, fcc Au and graphite.", "DFT often gives a metal weak moments that the real one lacks, so this one's may not be real."]}, "run_times": {"relaxation_and_ground_state": ["The learned potential PET-OMat, first guess at the structure, which DFT may not use (5 atoms): 10 s on 4 vCPUs (AMD EPYC).", "r²SCAN single point, 12 runs: from 3 s (5 atoms, 9×9×9 k-mesh, light settings) to 76 s (10 atoms, 432 k-points, spin-polarised, light settings) on 4 vCPUs, summing to 3.2 min.", "r²SCAN relaxation (5 atoms, 686 k-points, spin-polarised, 5 steps): 12 s on 4 vCPUs (Intel Xeon).", "r²SCAN single point with band energies (5 atoms, 1,458 k-points, bands at 140 k-points, spin-polarised): 19 s on 4 vCPUs (Intel Xeon).", "r²SCAN single point with density of states (5 atoms, 500 k-points, 4,000-point k-mesh for the density of states, spin-polarised): 10 s on 4 vCPUs (AMD EPYC).", "r²SCAN+SOC single point with density of states (5 atoms, 500 k-points, 4,000-point k-mesh for the density of states): 12 s on 16 vCPUs (AMD EPYC).", "Together these used 19 vCPU-minutes."]}}